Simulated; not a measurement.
{"formula": "BaSrMnS3", "space_group": "Pnma", "property": "band gap", "method": {"name": "HSE06, without phonons or spin–orbit coupling", "program": "dft", "known_error": "In our tests on eight chalcogenides of divalent manganese, HSE06 missed the measured gap by 0.3 eV on average, and was about 1 eV too narrow in the one oxide."}, "notes": ["Whether the gap is direct is judged in the zone of the magnetic cell, which is twice as large as the crystal's primitive cell and folds its bands.", "Excitations within a partly filled d shell can absorb light far below this gap.", "The remaining notes are on the crystal's structure and ground state.", "r²SCAN+rVV10 can choose the wrong magnetic order, or give one to a crystal that really has none."], "values": {"band_gap_eV": 2.77, "gap_type": "direct", "least_direct_gap_eV": 2.77}, "structure": {"cell": {"a": 8.631, "b": 4.132, "c": 17.022}, "sites": [["Ba", "4c", 0.2377, 0.25, 0.0423], ["Sr", "4c", 0.0787, 0.25, 0.782], ["Mn", "4c", 0.1274, 0.25, 0.3647], ["S", "4c", 0.0016, 0.25, 0.6025], ["S", "4c", 0.1826, 0.25, 0.228], ["S", "4c", 0.3791, 0.25, 0.4199]], "relaxed_in": "r²SCAN+rVV10", "starting_structure": "a calculated one from the Open Quantum Materials Database"}, "ground_state": {"method": "r²SCAN+rVV10", "program": "dft", "energy_above_hull_meV_per_atom": 12, "band_gap_eV": 1.91, "magnetic_order": "antiferromagnetic"}, "run_times": {"this_property": ["HSE06 single point with band energies (48 atoms, 4 k-points, bands at 6 k-points, spin-polarised): 2.0 min on 32 vCPUs (AMD EPYC)."]}}